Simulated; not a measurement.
{"material": "amorphous SiO₂/largely crystalline HfO₂ with an oxide layer of 50% In and 50% Sc", "family": "dipole layers between amorphous silica and largely crystalline hafnia", "design": {"dopant": "In", "codopant": "Sc", "share": 50}, "added_cations_1e14_per_cm2": {"In": 3.63, "Sc": 3.63}, "method": "Learned potentials made this structure. NEP89 quenched the two films, and PET-MAD relaxed them, and then, with every mass set to 25 u, melted the middle of the stack at 5000 K, held it at 3200 K for 4.5 ps, cooled it to 1400 K in 9 ps and then to 100 K, and relaxed it. r²SCAN at 500 eV (PAW, Γ point, dipole correction) then relaxed it for up to 12 steps, towards 0.12 eV/Å. Atoms tagged 0 stayed where the potentials put them, and those tagged 2 moved as one body. The undoped stacks' and crystalline oxides' values were calculated beforehand in the DFT code, with the same PAW files. A threshold shift is the vacuum step of a blank, which is the same stack with a layer of HfO₂, less this stack's.", "check_against_measurements": "This method missed its check: for six elements, differences between mean shifts were 0.32 V off, where 0.25 was allowed and predicting no change gives 0.44. That supports a large change's direction, and not its size. The other quantities are unchecked. No measured shift was compared for In. Measured with Sc alone, in other stacks: −0.05 V for a whole film of its oxide, with fixed charge taken out (Adachi et al., ECS Transactions 11(4), 157, 2007).", "limits": "There is no silicon channel, gate metal or fixed charge, and the layer was put at the interface by hand. The potentials have no explicit long-range electrostatics. PET-MAD's energies favour large dipoles more than r²SCAN's do, so it probably exaggerates differences between layers. The slab's free faces can set its gap. The melt's height is fixed by an assumed volume for each oxide, which the added thickness mostly repeats.", "note": "This is one small glass. Its step scatters from glass to glass by 0.6 to 1.2 V, depending on the layer, so only the mean of many is a prediction. A state's shares are as the DFT code divides it among the atoms, and another division would give other shares.", "zero_of_the_shifts": "The blank only adds HfO₂ to HfO₂, which should shift nothing, yet its vacuum step lies 0.26 ± 0.05 V from that of the stack with no layer, for an unknown cause. So the zero of these shifts is unsure by about that much, and those from the blank were mostly more negative than the measured ones. This layer's mean shift is negative from the blank and positive from the stack with no layer, so the calculation doesn't show which way it moves a threshold.", "threshold_shift_of_all_cells_V": {"mean": -0.08, "standard_error": 0.066, "cells": 127, "mean_from_the_stack_with_no_layer": 0.192}, "r2SCAN": {"vacuum_step_hafnia_less_silica_eV": -1.587, "slab_gap_eV": 3.895, "highest_filled_state_shares": {"O": 0.96, "Si": 0.0, "Hf": 0.03, "Sc": 0.01, "In": 0.01}, "lowest_empty_state_shares": {"O": 0.53, "Si": 0.06, "Hf": 0.02, "Sc": 0.04, "In": 0.36}, "threshold_shift_V": 0.32, "largest_force_left_eV_per_angstrom": 0.117, "dopants": {"In": {"effective_coordination_number": 4.61, "oxygen_bond_angstrom": 2.094, "share_of_its_oxygens_on_Si": 0.57, "share_of_its_oxygens_on_Hf": 0.36}, "Sc": {"effective_coordination_number": 4.84, "oxygen_bond_angstrom": 2.063, "share_of_its_oxygens_on_Si": 0.44, "share_of_its_oxygens_on_Hf": 0.56}}, "Si_O_Si_bridges": 41, "oxygens_on_one_Si": 14, "O_O_bonds": 0}, "structure_from_the_learned_potentials": {"cell_angstrom": [10.5, 10.5, 29.0], "elements": "O O Si O O O O O O Si Si O Si Si Si O O O Si O O O Si O O O Si Si O O Si O O O Si O Si O O Si O O O O O Si O Si O Si Si O O Si Si Si O O O O O Si O O O O Si Si O O O O Hf O O Hf Hf O O Hf O O O Hf O O O O O O O O O Hf O O O Hf Hf O O Hf O Hf O O Hf O Hf O Hf O O O Hf O Hf Hf O O O O O Hf Hf O Hf Hf Hf Hf O O O O O O Hf O O O O Hf O O O Sc Sc O Sc In O O O In In O O O O In O Sc O O", "tags": "01111011100000101111101111100001011011100010001001100011011011101101010121122121111122211211222211222111122221212111122222112112111111221122222211111111111111111111", "positions_angstrom": [[4.499, 5.243, 8.148], [1.754, 2.458, 9.919], [4.077, 6.208, 12.107], [5.411, 7.206, 12.357], [0.534, 2.015, 14.409], [5.368, 9.921, 7.977], [4.6, 4.763, 12.634], [9.775, 0.223, 9.689], [10.103, 5.579, 10.733], [0.792, 3.009, 8.798], [7.914, 2.068, 6.524], [8.447, 5.785, 8.657], [2.76, 0.124, 5.783], [0.438, 2.083, 6.013], [9.033, 6.547, 9.989], [2.792, 8.955, 5.37], [7.126, 5.084, 12.71], [9.772, 7.967, 9.583], [7.034, 6.698, 12.417], [7.796, 6.939, 11.013], [9.238, 9.305, 11.768], [0.823, 3.657, 5.629], [2.732, 9.954, 11.07], [5.902, 1.128, 9.958], [6.312, 10.431, 12.251], [8.074, 1.712, 11.16], [2.78, 2.562, 11.13], [3.788, 9.513, 8.171], [1.086, 4.467, 8.079], [6.609, 2.054, 5.519], [2.963, 7.455, 6.201], [1.219, 9.442, 10.801], [4.731, 3.863, 5.893], [6.036, 4.627, 10.391], [4.55, 4.845, 9.724], [4.02, 1.155, 5.365], [1.607, 3.232, 14.099], [7.576, 7.584, 13.663], [3.252, 9.174, 12.38], [8.201, 5.135, 7.2], [9.337, 1.757, 5.77], [6.716, 5.608, 6.631], [10.444, 1.406, 11.997], [8.079, 3.522, 7.228], [2.84, 0.066, 7.403], [6.01, 0.874, 8.393], [3.852, 6.106, 10.493], [5.057, 2.26, 6.051], [9.622, 5.495, 6.43], [9.557, 1.559, 10.599], [5.98, 4.164, 11.988], [3.342, 8.028, 7.678], [1.396, 0.926, 5.323], [5.08, 5.308, 6.618], [10.312, 0.845, 13.531], [5.327, 5.694, 16.786], [7.493, 1.018, 7.714], [3.097, 1.019, 11.455], [2.652, 6.518, 12.776], [1.676, 6.366, 6.218], [3.848, 3.5, 10.349], [6.559, 1.264, 11.436], [9.889, 2.856, 9.665], [4.261, 6.503, 5.82], [3.574, 9.586, 9.76], [0.126, 7.384, 13.422], [0.707, 5.04, 6.567], [10.12, 9.319, 10.446], [0.707, 1.94, 7.595], [0.824, 4.662, 14.17], [5.08, 1.998, 7.664], [5.96, 2.582, 12.214], [9.108, 4.709, 22.138], [5.836, 10.17, 20.075], [3.839, 8.48, 14.798], [3.857, 2.122, 23.243], [7.357, 2.123, 23.245], [2.088, 7.434, 19.893], [5.606, 6.071, 23.618], [0.128, 0.485, 19.415], [2.023, 10.413, 16.369], [3.364, 1.804, 18.026], [0.342, 5.659, 18.171], [7.69, 0.337, 15.897], [0.353, 8.845, 21.862], [9.109, 3.266, 23.667], [3.856, 8.844, 21.859], [2.916, 4.826, 19.557], [9.304, 2.061, 19.859], [3.861, 6.123, 21.66], [4.898, 4.155, 17.032], [8.557, 7.402, 19.314], [7.351, 8.843, 21.86], [9.101, 9.957, 22.145], [7.355, 6.124, 21.66], [9.102, 0.823, 23.618], [7.453, 2.253, 15.762], [0.171, 7.023, 19.57], [5.604, 9.961, 22.148], [7.361, 3.594, 21.852], [2.106, 3.264, 23.661], [10.014, 3.666, 18.769], [5.391, 2.116, 19.593], [4.24, 3.552, 18.789], [9.208, 5.051, 20.095], [0.357, 6.125, 21.658], [5.609, 4.711, 22.136], [5.605, 0.826, 23.624], [0.353, 7.368, 23.248], [7.373, 0.368, 17.984], [3.855, 7.369, 23.248], [2.044, 10.439, 20.035], [9.101, 8.512, 23.672], [5.533, 4.816, 19.956], [7.363, 1.53, 19.592], [4.0, 9.263, 18.404], [7.314, 5.728, 19.479], [0.355, 2.121, 23.242], [2.104, 6.069, 23.614], [3.859, 3.593, 21.85], [2.105, 0.822, 23.615], [0.353, 0.874, 21.658], [6.706, 8.421, 17.232], [7.174, 8.893, 19.106], [7.351, 7.368, 23.249], [2.2, 3.22, 12.539], [1.602, 1.764, 16.815], [2.104, 9.956, 22.143], [0.384, 9.246, 16.63], [3.851, 6.715, 19.59], [1.118, 7.504, 15.93], [7.85, 3.538, 18.501], [1.049, 2.348, 18.762], [8.826, 10.081, 20.027], [3.862, 0.874, 21.661], [2.104, 8.512, 23.671], [3.931, 0.404, 19.426], [2.465, 3.056, 15.451], [7.352, 0.874, 21.661], [0.357, 3.594, 21.848], [5.602, 8.515, 23.677], [2.108, 4.708, 22.136], [9.105, 6.071, 23.616], [5.607, 3.268, 23.663], [8.858, 5.751, 15.723], [7.529, 7.215, 15.794], [9.258, 8.804, 13.606], [10.051, 3.608, 16.771], [7.994, 3.925, 16.488], [1.982, 8.261, 13.961], [8.977, 8.956, 15.802], [8.83, 0.48, 14.087], [4.229, 6.622, 17.551], [5.118, 9.341, 13.412], [0.689, 5.754, 12.384], [5.915, 7.369, 19.692], [10.283, 0.665, 17.338], [5.703, 6.339, 15.374], [6.028, 10.024, 15.23], [4.677, 8.738, 16.596], [0.229, 8.848, 18.562], [0.25, 5.61, 16.044], [6.868, 5.728, 17.464], [0.592, 9.954, 13.937]]}, "structure_after_r2SCAN": {"cell_angstrom": [10.5, 10.5, 29.0], "elements": "O O Si O O O O O O Si Si O Si Si Si O O O Si O O O Si O O O Si Si O O Si O O O Si O Si O O Si O O O O O Si O Si O Si Si O O Si Si Si O O O O O Si O O O O Si Si O O O O Hf O O Hf Hf O O Hf O O O Hf O O O O O O O O O Hf O O O Hf Hf O O Hf O Hf O O Hf O Hf O Hf O O O Hf O Hf Hf O O O O O Hf Hf O Hf Hf Hf Hf O O O O O O Hf O O O O Hf O O O Sc Sc O Sc In O O O In In O O O O In O Sc O O", "tags": "01111011100000101111101111100001011011100010001001100011011011101101010121122121111122211211222211222111122221212111122222112112111111221122222211111111111111111111", "positions_angstrom": [[4.499, 5.243, 8.148], [1.818, 2.482, 9.862], [4.224, 6.23, 12.092], [5.55, 7.243, 12.295], [0.749, 2.133, 14.326], [5.368, 9.921, 7.977], [4.757, 4.792, 12.622], [9.914, 0.286, 9.602], [10.216, 5.651, 10.631], [0.792, 3.009, 8.798], [7.914, 2.068, 6.524], [8.447, 5.785, 8.657], [2.76, 0.124, 5.783], [0.438, 2.083, 6.013], [9.112, 6.595, 9.913], [2.792, 8.955, 5.37], [7.28, 5.135, 12.645], [9.838, 8.017, 9.476], [7.173, 6.751, 12.357], [7.898, 7.001, 10.943], [9.274, 9.403, 11.638], [0.823, 3.657, 5.629], [2.776, 9.996, 11.046], [5.93, 1.158, 9.954], [6.46, 10.441, 12.196], [8.164, 1.706, 11.102], [2.854, 2.591, 11.058], [3.788, 9.513, 8.171], [1.086, 4.467, 8.079], [6.609, 2.054, 5.519], [2.963, 7.455, 6.201], [1.277, 9.449, 10.779], [4.731, 3.863, 5.893], [6.128, 4.637, 10.355], [4.632, 4.846, 9.71], [4.02, 1.155, 5.365], [1.753, 3.399, 13.978], [7.759, 7.678, 13.55], [3.356, 9.223, 12.33], [8.201, 5.135, 7.2], [9.337, 1.757, 5.77], [6.716, 5.608, 6.631], [10.583, 1.485, 11.92], [8.079, 3.522, 7.228], [2.84, 0.066, 7.403], [6.01, 0.874, 8.393], [3.941, 6.1, 10.493], [5.057, 2.26, 6.051], [9.622, 5.495, 6.43], [9.643, 1.577, 10.558], [6.126, 4.196, 11.956], [3.342, 8.028, 7.678], [1.396, 0.926, 5.323], [5.08, 5.308, 6.618], [10.492, 0.97, 13.462], [5.568, 5.875, 16.593], [7.493, 1.018, 7.714], [3.132, 1.054, 11.43], [2.814, 6.558, 12.777], [1.676, 6.366, 6.218], [3.956, 3.481, 10.288], [6.654, 1.288, 11.398], [9.916, 2.91, 9.666], [4.261, 6.503, 5.82], [3.614, 9.604, 9.751], [0.291, 7.53, 13.242], [0.707, 5.04, 6.567], [10.194, 9.361, 10.345], [0.707, 1.94, 7.595], [0.911, 4.788, 14.01], [5.08, 1.998, 7.664], [6.105, 2.616, 12.196], [9.387, 4.926, 21.935], [6.12, 10.394, 19.881], [4.014, 8.519, 14.726], [4.136, 2.339, 23.04], [7.636, 2.34, 23.042], [2.34, 7.644, 19.716], [5.885, 6.288, 23.415], [0.4, 0.676, 19.224], [2.276, 10.594, 16.204], [3.621, 2.002, 17.846], [0.616, 5.831, 17.998], [7.84, 0.487, 15.738], [0.632, 9.062, 21.659], [9.388, 3.484, 23.464], [4.135, 9.062, 21.656], [3.186, 5.044, 19.375], [9.569, 2.25, 19.669], [4.14, 6.34, 21.456], [5.142, 4.338, 16.843], [8.825, 7.596, 19.091], [7.63, 9.06, 21.657], [9.38, 10.174, 21.942], [7.634, 6.342, 21.456], [9.381, 1.04, 23.414], [7.673, 2.409, 15.613], [0.438, 7.221, 19.366], [5.883, 10.178, 21.945], [7.64, 3.811, 21.648], [2.385, 3.481, 23.458], [10.267, 3.852, 18.584], [5.659, 2.326, 19.393], [4.496, 3.758, 18.605], [9.469, 5.251, 19.898], [0.636, 6.342, 21.455], [5.888, 4.928, 21.933], [5.884, 1.043, 23.421], [0.632, 7.585, 23.045], [7.637, 0.551, 17.808], [4.134, 7.586, 23.045], [2.319, 10.662, 19.841], [9.38, 8.73, 23.469], [5.801, 5.019, 19.762], [7.625, 1.738, 19.399], [4.244, 9.417, 18.308], [7.574, 5.934, 19.285], [0.634, 2.338, 23.039], [2.384, 6.286, 23.411], [4.138, 3.81, 21.646], [2.384, 1.039, 23.412], [0.632, 1.091, 21.455], [6.92, 8.616, 17.081], [7.446, 9.097, 18.933], [7.63, 7.586, 23.046], [2.321, 3.332, 12.431], [1.843, 1.947, 16.635], [2.384, 10.173, 21.94], [0.594, 9.455, 16.429], [4.116, 6.956, 19.407], [1.296, 7.676, 15.793], [8.109, 3.733, 18.315], [1.304, 2.536, 18.574], [9.1, 10.276, 19.835], [4.142, 1.091, 21.458], [2.384, 8.729, 23.468], [4.198, 0.617, 19.24], [2.65, 3.301, 15.31], [7.631, 1.092, 21.458], [0.636, 3.811, 21.644], [5.881, 8.732, 23.474], [2.388, 4.925, 21.933], [9.384, 6.288, 23.413], [5.886, 3.486, 23.46], [9.092, 5.918, 15.593], [7.761, 7.381, 15.675], [9.412, 8.924, 13.47], [10.298, 3.77, 16.592], [8.233, 4.087, 16.3], [2.147, 8.342, 13.881], [9.152, 9.125, 15.662], [8.998, 0.629, 13.966], [4.493, 6.81, 17.381], [5.249, 9.362, 13.32], [0.858, 5.888, 12.228], [6.19, 7.575, 19.521], [10.533, 0.863, 17.152], [5.956, 6.5, 15.183], [6.155, 10.202, 15.099], [4.888, 8.941, 16.472], [0.487, 9.048, 18.363], [0.48, 5.76, 15.892], [7.098, 5.92, 17.286], [0.746, 10.074, 13.884]]}, "run_times": ["melt and quench of 2 cells with the learned potential PET-MAD, 64 runs (164 atoms): 2,557 to 7,213 s each on 4 vCPUs (AMD EPYC, Intel Xeon).", "r²SCAN relaxation, 128 runs (164 atoms): 101 to 719 s each on 16 vCPUs (AMD EPYC, Intel Xeon).", "HSE06 single point, 4 runs (164 atoms): 594 to 761 s each on 16 vCPUs (AMD EPYC, Intel Xeon)."]}